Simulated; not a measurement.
{"formula": "Sr2CuTeO6", "space_group": "I4/m", "property": "surface energy and band edges", "of": {"face": "(1 0 0)", "termination": "2 O, with Sr2CuTeO2 at 1.08 Å beneath it as cut"}, "method": {"name": "r²SCAN on a slab, with HSE06 for the band edges that are marked so", "program": "dft", "known_error": "Magnets with a gap are untested, and on ten faces of other crystals ionisation energies were on average 0.8 eV too low in r²SCAN and 0.4 eV off in HSE06, and up to 1.7 and 1.1 too low."}, "notes": ["The slab was started in the crystal's magnetic order, and no other was tried at the face.", "The band edges are the crystal's own, and leave out the face's states in the gap.", "The moments are sizes, for each element's outermost atoms, however deep those lie. Each is within a sphere whose radius is about 0.4 of its atom's shortest bond, so a change in that bond at the face changes the value by that alone.", "The cut breaks 25.9 Sr–O (2.72 to 3.14 Å), 4.3 Cu–O (1.97 Å) and 4.3 Te–O (1.94 Å) bonds per nm², for the two new faces together.", "The slab's atoms weren't shaken in DFT, so any distortion that orders the orbitals at the face may have been missed. In our tests with a U on six faces whose ions have a choice of orbitals, shaking lowered two surface energies, by 12 and 23%.", "The slab is bare and stoichiometric. A learned potential (PET-OMat) chose its cut and starting positions, from which r²SCAN relaxed it, with its middle held. A reconstruction may have been missed.", "The values leave out spin–orbit coupling.", "The remaining notes are on the crystal's structure and ground state.", "r²SCAN can choose the wrong magnetic order, or give one to a crystal that really has none."], "caution": "The crystal's structure or ground state is in some doubt; see the notes after the results.", "structure": {"cell": {"a": 5.415, "c": 8.564}, "sites": [["Sr", "4d", 0, 0.5, 0.25], ["Cu", "2a", 0, 0, 0], ["Te", "2b", 0, 0, 0.5], ["O", "4e", 0, 0, 0.2762], ["O", "8h", 0.2017, 0.3025, 0]], "relaxed_in": "r²SCAN", "starting_structure": "a measured one from the Crystallography Open Database", "slab": {"atoms": 120, "thickness_A": 16.2, "surface_cell": {"a": 8.56, "b": 10.83, "gamma": 90.0}}}, "values": {"surface_energy_J_per_m2": 1.24, "ionisation_energy_eV": 5.89, "electron_affinity_eV": 4.73, "ionisation_energy_hse06_eV": 7.29, "electron_affinity_hse06_eV": 3.75, "gap_at_face_eV": 0.62, "filled_surface_states_above_valence_top_eV": 0.4, "empty_surface_states_below_conduction_bottom_eV": 0.14, "tensile_surface_stress_averaged_over_directions_N_per_m": 0.8, "outer_atoms_move_out_from_slab_middle_A": {"O": -0.04}, "moment_within_spheres_of_topmost_atoms_μB": {"Cu": 0.47}, "their_moment_within_spheres_in_the_crystal_μB": {"Cu": 0.68}}, "ground_state": {"method": "r²SCAN", "program": "dft", "energy_above_hull_meV_per_atom": 0, "magnetic_order": "antiferromagnetic"}, "notes_on_the_results": {"notes": ["The remaining notes are on the crystal's structure and ground state.", "Without a U, the gap in r²SCAN of a compound with moments on an open d shell can be several times too narrow."]}, "run_times": {"this_property": ["The learned potential PET-OMat, first guess at the structure, which DFT may not use (20 atoms): 12 s on 4 vCPUs (AMD EPYC).", "The learned potential PET-OMat, screening and relaxations of candidate slabs, 4 runs: from 92 s (at most 96 atoms, 1 face) to 12 min (at most 200 atoms, 6 faces) on 16 vCPUs (AMD EPYC), summing to 20 min.", "r²SCAN relaxation in a fixed cell, 8 runs (spin-polarised, cell with vacuum): from 50 s (60 atoms, 9 k-points, 7 steps) to 4.9 min (100 atoms, 25 k-points, 7 steps) on 16 vCPUs (AMD EPYC), summing to 15 min.", "r²SCAN single point, 15 runs (spin-polarised): from 9 s (20 atoms, 54 k-points) to 9.7 min (100 atoms, 64 k-points, cell with vacuum) on 16 vCPUs (AMD EPYC), summing to 28 min.", "r²SCAN single point with band energies, 3 runs (spin-polarised, cell with vacuum): from 3.2 min (100 atoms, 9 k-points, bands at 20 k-points) to 10 min (100 atoms, 64 k-points, bands at 20 k-points) on 16 vCPUs (AMD EPYC), summing to 19 min.", "r²SCAN single point with band energies (20 atoms, 30 k-points, bands at 1 k-point, spin-polarised): 12 s on 4 vCPUs (AMD EPYC).", "HSE06 single point with band energies (20 atoms, 30 k-points, bands at 6 k-points, spin-polarised): 63 s on 16 vCPUs (Intel Xeon).", "HSE06 single point, 3 runs (spin-polarised, cell with vacuum): from 2.6 min (60 atoms, 4 k-points) to 10 min (60 atoms, 9 k-points) on 16 vCPUs (AMD EPYC), summing to 19 min.", "Together these used 27 vCPU-hours.", "These runs were for 4 cuts of its faces together."]}}